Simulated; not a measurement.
{"formula": "Sr2Ag6GaAl", "space_group": "C2/m", "property": "Bader charges", "method": {"name": "r²SCAN, with Bader's analysis of the density", "program": "our DFT code", "known_error": "In our tests on over 100 crystals, our DFT code's and VASP's mean charges of an element differed by 0.01 e in the median, and by about 0.3 e at most, in perchlorates, where our DFT code's match a calculation with all the electrons."}, "notes": ["Sites are numbered by element in the order of the structure's list, and are given only where an element's atoms differ by 0.05 e or more.", "A Bader charge is not an oxidation state: in a salt it's usually smaller, and in an alloy it also counts how the atoms share the space.", "Our own script averages the atoms' charges, and gives any maximum of the density on a bond between two like atoms of a non-metal or metalloid to those atoms.", "Electrons between the atoms, as in an electride, count as an atom's unless the density has a maximum there."], "structure": {"cell": {"a": 12.826, "b": 5.797, "c": 8.575, "beta": 131.77}, "sites": [["Sr", "4i", 0.2513, 0, 0.7002], ["Ag", "4i", 0.2503, 0, 0.1161], ["Ag", "8j", 0.0196, 0.2495, 0.7687], ["Ga", "2a", 0, 0, 0], ["Al", "2d", 0, 0.5, 0.5]], "relaxed_in": "r²SCAN", "starting_structure": "a calculated one from the Alexandria database"}, "values": {"mean_charges_e": {"Sr": 1.44, "Ag": -0.66, "Ga": -0.05, "Al": 1.12}, "charges_of_unlike_sites_e": {"Ag1": -0.55, "Ag2": -0.71}, "mean_basin_volumes_Å3": {"Sr": 21.6, "Ag": 26.6, "Ga": 20.9, "Al": 14.0}}, "ground_state": {"method": "r²SCAN", "program": "our DFT code", "energy_above_hull_meV_per_atom": 103, "magnetic_order": "none"}, "run_times": {"this_property": ["Our DFT code, r²SCAN single point with Bader charges (10 atoms, 360 k-points): 19 s on 16 vCPUs (Intel Xeon)."]}}